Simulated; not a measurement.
{"formula": "Rb2KAg3P2", "space_group": "R-3m", "property": "electric field gradients and quadrupole couplings", "method": {"name": "r²SCAN+rVV10", "program": "dft", "known_error": "In our tests on 74 crystals, 83 quadrupole couplings of various elements lay typically 10% from the measured ones, and within 25% four times in five, though small ones can be far off."}, "notes": ["The gradients are for atoms at rest. Vzz is the tensor's principal value of largest size. A coupling is the size of eQVzz/h, for the isotope's tabulated quadrupole moment Q (Stone, IAEA, INDC(NDS)-0833, 2021).", "The remaining notes are on the crystal's structure and ground state.", "The gap in r²SCAN+rVV10 is typically 20 to 30% too narrow, by our tests."], "values": {"sites": {"Rb": {"Vzz_1e21_V_per_m2": 1.53, "asymmetry": 0.0, "isotope": "87Rb", "quadrupole_coupling_size_MHz": 4.95, "highest_NQR_line_MHz": 2.48}, "K": {"Vzz_1e21_V_per_m2": -1.0, "asymmetry": 0.0, "Vzz_axis": "along c", "isotope": "39K", "quadrupole_coupling_size_MHz": 1.46, "highest_NQR_line_MHz": 0.728}, "Ag": {"Vzz_1e21_V_per_m2": -21.7, "asymmetry": 0.17}, "P": {"Vzz_1e21_V_per_m2": 0.67, "asymmetry": 0.0}}}, "structure": {"cell": {"a": 6.032, "c": 20.938}, "sites": [["Rb", "6c", 0, 0, 0.4073], ["K", "3a", 0, 0, 0], ["Ag", "9d", 0.5, 0, 0.5], ["P", "6c", 0, 0, 0.249]], "relaxed_in": "r²SCAN+rVV10", "starting_structure": "a calculated one, made by putting other elements into a structure from the Materials Project or the Crystallography Open Database and relaxing it with the learned potential PET-OMat"}, "ground_state": {"method": "r²SCAN+rVV10", "program": "dft", "energy_above_hull_meV_per_atom": 29, "magnetic_order": "none"}, "run_times": {"this_property": ["r²SCAN+rVV10 single point with electric field gradients (8 atoms, 196 k-points): 22 s on 4 vCPUs (Intel Xeon)."]}}